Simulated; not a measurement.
{"formula": "CuAg2Au9", "space_group": "P4/mmm", "property": "optical response and colour of a metal", "method": {"name": "r²SCAN", "program": "dft", "known_error": "In our tests on 21 metals, its reflectance near 633 nm missed the measured one by 4 percentage points in the median, but by 19 to 28 in copper, TiN and AuAl₂, and in an earlier test by 38 in VN."}, "notes": ["The spectrum is that of independent particles, without local fields or spin–orbit coupling. The free electrons' damping isn't calculated, but taken as 0.1 eV. The transitions between bands are smeared by 0.1 eV, and their lifetimes, which would smooth peaks and dips, are left out.", "A reflectance is a flat surface's at normal incidence, and the colour is that of its mirror reflection in daylight. They and ε are means over polarisations. The film is free-standing and has that mean ε, and the sunlight is AM1.5G. The sphere is far smaller than the wavelength, and a value for a range is a mean over photon energy. The dip is the lowest clear local minimum from 390 to 750 nm, and its place is only rough.", "r²SCAN puts the filled d bands of Au too high, so any transitions from them begin too low, in a true metal by some tenths of an eV.", "The lowest plasmon is taken as the first energy at which ε₁ rises through zero with an ε₂ under 2, or under 5 if that zero is sharp."], "structure": {"cell": {"a": 4.081, "c": 12.235}, "sites": [["Cu", "1a", 0, 0, 0], ["Ag", "2g", 0, 0, 0.3298], ["Au", "1c", 0.5, 0.5, 0], ["Au", "2e", 0, 0.5, 0.5], ["Au", "2h", 0.5, 0.5, 0.3296], ["Au", "4i", 0, 0.5, 0.159]], "relaxed_in": "r²SCAN", "starting_structure": "a calculated one from the Alexandria database"}, "values": {"unscreened_plasma_energy_of_free_electrons_eV": 7.83, "least_unscreened_plasma_energy_over_polarisations_eV": 7.71, "polarisation_of_plasmon_and_onset": "none, as they are those of the mean ε", "lowest_plasmon_eV": null, "interband_onset_eV": null, "reflectance_percent": {"450 nm": 43, "550 nm": 60, "633 nm": 88, "650 nm": 90}, "permittivity_at_633_nm": {"ε1": -11, "ε2": 2.7}, "dip_in_reflectance": {"wavelength_nm": 430, "reflectance_percent": 41}, "interband_ε2": {"0.5 eV": 57, "0.75 eV": 15, "1 eV": 6.1, "1.25 eV": 3.3, "1.5 eV": 1.9, "2 eV": 2.2, "3 eV": 7.7, "5 eV": 4.4}, "plasmonic_quality_−ε1/ε2_at_633_nm": 4.0, "colour_CIELAB": {"L*": 84, "a*": 10, "b*": 21, "C*": 23}, "sunlight_absorbed_by_an_opaque_piece_percent": 20, "daylight_through_a_10_nm_film_percent": 55, "width_of_hyperbolic_range_eV": 0.0, "absorption_of_a_small_sphere_in_water_um2_per_um3": {"400 to 700 nm": 33, "700 to 1350 nm": 0.77}, "mean_interband_ε2_from_800_to_2500_nm": 11}, "ground_state": {"method": "r²SCAN", "program": "dft", "energy_above_hull_meV_per_atom": 9, "magnetic_order": "none"}, "notes_on_the_results": {"notes": ["The free electrons' plasma energy is 7.83 eV (7.9 across c and 7.7 along c). The mean ε₁ first rises through zero at 5.66 eV, but with an ε₂ of 4.0 that is too damped to count as a plasmon. With such a loss a zero counts only if its width is under a fifth of its energy, and this one's width is more than that energy. The mean ε has no plasmon up to 24 eV.", "Up to 8 eV, the mean ε₂ of the transitions between bands has a local peak of 8.5 at 3.3 eV. It is already over 1 at 0.3 eV, the lowest energy that is looked at, so no onset is given.", "The absorption of a small sphere of it in water has no strong, clear peak between 0.5 and 5 eV, but rises to 81 μm² per μm³ by 5 eV. The sphere's plasmon needs ε₁ near −3.5 and a small ε₂."]}, "run_times": {"this_property": ["r²SCAN single point with independent-particle optics (12 atoms, 288 k-points, 181 bands, k·p interpolation between the k-points): 2.5 min on 4 vCPUs (Intel Xeon)."]}}